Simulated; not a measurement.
{"formula": "K2U2O7", "space_group": "P2_1/c", "property": "spin–orbit splittings at the band edges", "method": {"name": "r²SCAN with spin–orbit coupling", "program": "dft", "known_error": "In our tests on 11 semiconductors with no atom heavier than tellurium, r²SCAN's split-off energies were typically 5% under the measured ones (in Carrier and Wei, arXiv:cond-mat/0403409), while its gaps are usually too narrow, and its spin splittings have had only one test against measurement (Sakano et al., arXiv:1205.3005)."}, "notes": ["The bands, and so the gap, were made self-consistent with spin–orbit coupling, with no atom moved.", "The crystal has an inversion, which with time reversal keeps every level twofold, so no band's spins are split.", "The remaining notes are on the crystal's structure and ground state.", "Where empty 5f levels set the gap, that in r²SCAN can be far narrower than a hybrid functional's, and we haven't tested it against measurement.", "With spin–orbit coupling a gap in r²SCAN is usually too narrow, so it needn't be nearer the real one than the gap without."], "caution": "The crystal's structure or ground state is in some doubt; see the notes after the results.", "structure": {"cell": {"a": 7.02, "b": 8.006, "c": 6.972, "beta": 109.76}, "sites": [["K", "4e", 0.4941, 0.1191, 0.2287], ["U", "4e", 0.0064, 0.6228, 0.7776], ["O", "2a", 0, 0, 0], ["O", "4e", 0.0173, 0.6383, 0.1098], ["O", "4e", 0.2748, 0.1376, 0.8155], ["O", "4e", 0.2876, 0.6202, 0.8713]], "relaxed_in": "r²SCAN", "starting_structure": "a measured one from the Crystallography Open Database"}, "values": {"r²SCAN_gap_without_the_coupling_eV": 2.06, "r²SCAN_gap_with_the_coupling_eV": 1.55, "valence_top_at": "Γ", "conduction_bottom_at": "Γ", "valence_spin_splitting_meV": 0, "valence_spin_splitting_coefficient_α_eV_Å": 0, "conduction_spin_splitting_meV": 0, "conduction_spin_splitting_coefficient_α_eV_Å": 0}, "ground_state": {"method": "r²SCAN", "program": "dft", "energy_above_hull_meV_per_atom": 0, "magnetic_order": "none"}, "notes_on_the_results": {"notes": ["Without the coupling, neither edge is a threefold level that lies clear of the other bands, so no split-off energy is given.", "The remaining notes are on the crystal's structure and ground state.", "Its volume ends 5% larger than in the measured structure from which it began, which is beyond the usual error.", "The crystal's relaxation began in space group P2_1 with 22 atoms in the primitive cell, and ended within 0.03 Å of the higher symmetry of space group P2_1/c."]}, "run_times": {"this_property": ["r²SCAN+SOC single point with band energies (22 atoms, 36 k-points, with a search for the band edges over many further k-points): 9.0 min on 16 vCPUs (AMD EPYC)."]}}